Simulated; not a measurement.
{"material": "amorphous Zr₀.₆Tm₀.₄O₁.₅₄N₀.₁₇ on Si", "family": "amorphous insulators on silicon, germanium and other cubic channels", "design": {"channel": "Si", "host": "Zr", "guest": "Tm", "share": 0.4, "nitrogen": 0.1}, "what": "one cell of amorphous Zr₀.₆Tm₀.₄O₁.₅₄N₀.₁₇", "formula": "Tm14Zr21N6O54", "method": "Quenched from the melt with the learned potential PET-MAD, which also gave the vibrations, and relaxed with its cell in r²SCAN (our DFT code). The gap with vibrations is from one snapshot, so its difference from the gap at rest is noisy. A gap is at Γ. It passes over one filled level for every 20 anions, and up to as many empty ones that are spread over fewer than ten atoms. The optical permittivity is from r²SCAN in VASP.", "check_against_measurements": {"summary": "This method failed its check, against internal photoemission from one group on 12 channels and photoemission from seven groups on silicon. Between channels, a change in the insulator's conduction edge over the channel's valence edge was 0.68 eV off (root mean square), where 0.5 was allowed and predicting no change gives 0.70. A change of insulator was 0.69 eV off for electrons, against 0.64, and 0.87 for holes, against 0.92. Without silica, both were about twice as far off as predicting no change. Against internal photoemission, the conduction edges of insulators other than silica lay 0.5 eV too low on silicon, on average, and 0.5 eV too high on germanium. Barriers for holes were 0.7 eV too high on average, and Al₂O₃'s and HfO₂'s on silicon 0.9 to 2.3 eV too high. Nine of the alloy channels weren't compared, SiGe among them. The channel's gap, which the barrier for electrons subtracts, is unchecked, as are the density, the permittivity and the bonds.", "properties": {}}, "known_limit": "Where our DFT code holds a lanthanide's 4f shell in the core, it uses pslibrary's PAW files with an added f projector. That projector was set by agreement with VASP, so a repeat in VASP isn't wholly independent.", "caveats": ["The learned potential treated Tm as Lu. DFT has Tm with its 4f shell in the core, so the edges leave out any 4f levels.", "By our own rule, a cell is partly crystallised if its cations' strongest Bragg peak is over half a perfect crystal's. Glassy ones have 0.15 to 0.4 of it, and some lie between.", "The hybrid's gaps of these glasses can miss those of real films by about 2 eV either way. Silica's is 9.9 eV against a measured 8.9 (Afanas'ev and Stesmans, 2000)."], "quench_ps": 13.8, "partly_crystallised": false, "density_g_cm3": 6.8, "optical_permittivity_zz": 4.573, "gap_ev": {"r2scan": 3.287, "hse06": 4.17, "dielectric_dependent_pbe0": 4.665, "dielectric_dependent_pbe0_with_vibrations": 4.829}, "cations": {"Tm": {"anions_around": 6.571, "median_bond_angstrom": 2.244}, "Zr": {"anions_around": 6.286, "median_bond_angstrom": 2.148}}, "largest_force_left_ev_angstrom": 0.021, "structure_from_learned_potential": {"lattice_angstrom": [[10.885, 0.0, 0.0], [0.0, 10.885, 0.0], [0.0, 0.0, 10.885]], "sites_fractional": [["O", 0.7837, 0.8778, 0.2276], ["Tm", 0.9143, 0.2265, 0.1154], ["Zr", 0.6072, 0.6377, 0.7728], ["O", 0.8023, 0.9019, 0.4784], ["Zr", 0.0386, 0.5237, 0.5692], ["O", 0.5185, 0.2296, 0.4784], ["O", 0.5651, 0.7942, 0.1718], ["O", 0.9176, 0.407, 0.4906], ["Tm", 0.1302, 0.9758, 0.5791], ["O", 0.0348, 0.6538, 0.2183], ["Zr", 0.3412, 0.7315, 0.8926], ["Zr", 0.1246, 0.7252, 0.371], ["Zr", 0.4248, 0.8905, 0.5788], ["O", 0.1006, 0.2792, 0.0511], ["O", 0.9379, 0.1407, 0.9273], ["Zr", 0.6825, 0.238, 0.3811], ["O", 0.3171, 0.0417, 0.5283], ["Tm", 0.0539, 0.4869, 0.102], ["Zr", 0.6246, 0.9396, 0.8578], ["O", 0.6978, 0.7921, 0.7102], ["O", 0.468, 0.9891, 0.7396], ["O", 0.2361, 0.7837, 0.2258], ["N", 0.4064, 0.4732, 0.5492], ["O", 0.2215, 0.3834, 0.8723], ["Tm", 0.3477, 0.3971, 0.7215], ["N", 0.4651, 0.5644, 0.3127], ["Zr", 0.1118, 0.7777, 0.0738], ["Zr", 0.7982, 0.3874, 0.6652], ["Tm", 0.8097, 0.7529, 0.0737], ["O", 0.7438, 0.2311, 0.5693], ["O", 0.4081, 0.6362, 0.0547], ["O", 0.9714, 0.9417, 0.7061], ["O", 0.3021, 0.875, 0.0063], ["Tm", 0.8441, 0.5324, 0.3279], ["Tm", 0.5333, 0.2082, 0.1083], ["O", 0.7063, 0.3598, 0.8206], ["Zr", 0.4262, 0.0999, 0.3775], ["O", 0.3102, 0.7886, 0.7204], ["N", 0.7037, 0.5463, 0.6279], ["Tm", 0.5654, 0.1492, 0.6535], ["O", 0.2045, 0.269, 0.3652], ["O", 0.3514, 0.2412, 0.0243], ["O", 0.7921, 0.8875, 0.9309], ["O", 0.5932, 0.1013, 0.2776], ["Zr", 0.5681, 0.5528, 0.472], ["Zr", 0.3083, 0.6367, 0.5845], ["O", 0.5744, 0.9942, 0.5149], ["O", 0.7483, 0.5677, 0.1543], ["N", 0.9919, 0.9114, 0.0901], ["O", 0.0551, 0.8924, 0.4159], ["O", 0.437, 0.2379, 0.768], ["Zr", 0.7313, 0.4285, 0.9908], ["O", 0.7204, 0.2767, 0.1077], ["Zr", 0.3427, 0.4539, 0.009], ["Tm", 0.941, 0.9774, 0.2852], ["O", 0.9806, 0.3832, 0.7263], ["O", 0.5324, 0.0492, 0.979], ["O", 0.0998, 0.8182, 0.8816], ["O", 0.52, 0.7815, 0.8743], ["N", 0.1824, 0.5608, 0.45], ["O", 0.9138, 0.3964, 0.9852], ["O", 0.3313, 0.0487, 0.2072], ["O", 0.45, 0.8978, 0.3584], ["Tm", 0.0521, 0.6385, 0.8323], ["Zr", 0.5537, 0.6008, 0.1641], ["O", 0.2588, 0.7992, 0.4982], ["Tm", 0.8422, 0.0452, 0.6027], ["Tm", 0.3254, 0.4292, 0.3626], ["Tm", 0.355, 0.1003, 0.8769], ["N", 0.6951, 0.6916, 0.4073], ["Zr", 0.9629, 0.9591, 0.8976], ["O", 0.2448, 0.4313, 0.1641], ["O", 0.9378, 0.6402, 0.6793], ["O", 0.0578, 0.1336, 0.2318], ["Zr", 0.803, 0.7269, 0.5664], ["O", 0.7015, 0.6082, 0.9254], ["O", 0.9527, 0.6542, 0.4515], ["Zr", 0.0679, 0.2689, 0.8634], ["O", 0.4124, 0.2633, 0.2622], ["O", 0.1821, 0.5534, 0.6982], ["O", 0.492, 0.709, 0.5779], ["O", 0.6847, 0.4197, 0.3753], ["O", 0.9641, 0.652, 0.0026], ["O", 0.5312, 0.4268, 0.0552], ["Tm", 0.0132, 0.2535, 0.3945], ["O", 0.9548, 0.3878, 0.2401], ["O", 0.0117, 0.1204, 0.5348], ["Zr", 0.6513, 0.867, 0.3535], ["O", 0.2007, 0.606, 0.9696], ["O", 0.1669, 0.1251, 0.8076], ["Zr", 0.3894, 0.87, 0.1781], ["O", 0.8419, 0.1551, 0.3287], ["O", 0.7126, 0.0604, 0.7514], ["Zr", 0.2287, 0.2177, 0.1818], ["O", 0.4262, 0.5528, 0.8167]]}, "structure_after_r2scan": {"lattice_angstrom": [[10.939, 0.182, 0.178], [0.182, 10.503, -0.264], [0.178, -0.264, 11.126]], "sites_fractional": [["O", 0.7851, 0.8728, 0.2424], ["Tm", 0.9366, 0.1929, 0.0968], ["Zr", 0.6081, 0.6131, 0.7983], ["O", 0.7812, 0.8931, 0.4969], ["Zr", 0.0401, 0.5337, 0.5728], ["O", 0.5189, 0.2402, 0.4758], ["O", 0.5764, 0.7878, 0.1729], ["O", 0.9228, 0.4155, 0.4917], ["Tm", 0.1385, 0.0011, 0.5966], ["O", 0.0225, 0.6605, 0.2331], ["Zr", 0.3256, 0.7321, 0.8839], ["Zr", 0.1174, 0.7402, 0.3787], ["Zr", 0.4182, 0.903, 0.5712], ["O", 0.1118, 0.2517, 0.0384], ["O", 0.9472, 0.1324, 0.9042], ["Zr", 0.6847, 0.2312, 0.3891], ["O", 0.3202, 0.0646, 0.5243], ["Tm", 0.0557, 0.4851, 0.1136], ["Zr", 0.6246, 0.9322, 0.8412], ["O", 0.6839, 0.774, 0.7258], ["O", 0.4731, 0.9935, 0.7305], ["O", 0.217, 0.7971, 0.2282], ["N", 0.4007, 0.48, 0.5483], ["O", 0.2149, 0.3856, 0.8729], ["Tm", 0.3369, 0.4013, 0.7162], ["N", 0.4689, 0.5584, 0.3118], ["Zr", 0.1004, 0.783, 0.0713], ["Zr", 0.8069, 0.4, 0.6631], ["Tm", 0.7927, 0.7592, 0.0762], ["O", 0.7402, 0.2403, 0.579], ["O", 0.4039, 0.645, 0.0713], ["O", 0.9738, 0.9408, 0.6981], ["O", 0.2862, 0.8719, 0.0105], ["Tm", 0.8501, 0.5381, 0.3298], ["Tm", 0.5454, 0.207, 0.1039], ["O", 0.7128, 0.4068, 0.8219], ["Zr", 0.4248, 0.1051, 0.3698], ["O", 0.3129, 0.8011, 0.7188], ["N", 0.6899, 0.5422, 0.6238], ["Tm", 0.5675, 0.154, 0.6475], ["O", 0.2113, 0.2609, 0.3619], ["O", 0.3609, 0.2477, 0.0241], ["O", 0.7844, 0.884, 0.9265], ["O", 0.6016, 0.1073, 0.2729], ["Zr", 0.566, 0.5472, 0.4681], ["Zr", 0.3033, 0.6503, 0.5796], ["O", 0.5649, 0.0007, 0.5], ["O", 0.7554, 0.5565, 0.1563], ["N", 0.9802, 0.9303, 0.0794], ["O", 0.0396, 0.9133, 0.434], ["O", 0.4422, 0.2494, 0.7709], ["Zr", 0.753, 0.4282, 0.9999], ["O", 0.742, 0.2619, 0.0833], ["Zr", 0.3454, 0.4548, 0.0104], ["Tm", 0.9436, 0.97, 0.2852], ["O", 0.998, 0.3896, 0.727], ["O", 0.5326, 0.0501, 0.9681], ["O", 0.0919, 0.7942, 0.8794], ["O", 0.5047, 0.7763, 0.8741], ["N", 0.1805, 0.5721, 0.451], ["O", 0.9386, 0.4052, 0.968], ["O", 0.3391, 0.0446, 0.1971], ["O", 0.4433, 0.8985, 0.347], ["Tm", 0.039, 0.5817, 0.8484], ["Zr", 0.5572, 0.5914, 0.1641], ["O", 0.2485, 0.8202, 0.5019], ["Tm", 0.8539, 0.0516, 0.5898], ["Tm", 0.3241, 0.4308, 0.3594], ["Tm", 0.3631, 0.1072, 0.872], ["N", 0.6986, 0.6804, 0.4099], ["Zr", 0.955, 0.9386, 0.8818], ["O", 0.2419, 0.4293, 0.165], ["O", 0.9186, 0.6233, 0.6976], ["O", 0.0614, 0.1269, 0.233], ["Zr", 0.7895, 0.7217, 0.5754], ["O", 0.6943, 0.6198, 0.9517], ["O", 0.9518, 0.6667, 0.4702], ["Zr", 0.0741, 0.2611, 0.8502], ["O", 0.4149, 0.2643, 0.2545], ["O", 0.1829, 0.567, 0.6998], ["O", 0.4819, 0.7219, 0.5451], ["O", 0.6953, 0.4129, 0.3666], ["O", 0.9597, 0.6543, 0.0181], ["O", 0.5398, 0.4212, 0.0522], ["Tm", 0.0185, 0.2497, 0.3949], ["O", 0.9576, 0.3745, 0.2358], ["O", 0.0218, 0.1544, 0.5608], ["Zr", 0.6461, 0.8589, 0.3595], ["O", 0.1992, 0.6025, 0.9804], ["O", 0.1857, 0.1191, 0.7785], ["Zr", 0.3849, 0.85, 0.1725], ["O", 0.85, 0.1329, 0.3738], ["O", 0.7133, 0.0529, 0.7361], ["Zr", 0.2353, 0.2116, 0.1769], ["O", 0.4221, 0.5422, 0.8314]]}, "run_times": ["r²SCAN and HSE06 on the channel's crystal in our DFT code (8 atoms): 26 s on 16 vCPUs (Intel Xeon).", "melt, quench and vibrations of the glass with PET-MAD, 6 runs (95 atoms): 1,301 to 2,140 s each on 4 vCPUs (AMD EPYC, Intel Xeon).", "r²SCAN relaxation of the glass in our DFT code, 6 runs (95 atoms): 173 to 397 s each on 16 vCPUs (AMD EPYC, Intel Xeon).", "levels of the glass in our DFT code, once with HSE06 and twice with dielectric-dependent PBE0, 6 runs (95 atoms): 188 to 353 s each on 16 vCPUs (AMD EPYC, Intel Xeon).", "melt and quench of the insulator on the channel with PET-MAD, 10 runs (212 atoms): 607 to 1,398 s each on 16 vCPUs (AMD EPYC, Intel Xeon).", "r²SCAN relaxation of the stack in our DFT code, 10 runs (212 atoms): 144 to 315 s each on 16 vCPUs (AMD EPYC, Intel Xeon)."]}